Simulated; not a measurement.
{"property": "core-level binding energies and their shifts (XPS)", "surface": "bare Rh(111)", "species": "EtCOOH (propionic acid), adsorbed whole. 1 of its O is bonded to 1 Rh of the surface.", "structure_from": "r²SCAN+rVV10 in our DFT code relaxed it, after a search with a learned potential. It's the lowest structure found in which the adsorbate stays whole, and its reactions, which may lead lower, weren't searched for. In that functional it lies at -1.07 eV from the clean slab and the free adsorbate.", "series": ["Core levels after adsorption of the carboxylic acids, RCOOH, on bare Rh(111), changing the group R", "Core levels after adsorption of ethyl compounds, EtX, on bare Rh(111), changing the head group X", "Core levels after adsorption of EtCOOH on the close-packed faces of bare metals, changing the metal"], "slab": "The slab was cut from the bulk crystal, with 4 atomic layers. The lowest 2 are held at the bulk's places. Here its cell has 64 Rh, 3 C, 2 O and 6 H in all, on 0.99 nm², which makes 1.01 of the added species per nm².", "definition": "A binding energy is the energy that takes one electron out of that atom's core shell, with the other electrons relaxed and the nuclei held, as in the main line of an X-ray photoelectron spectrum (XPS). It counts from the Fermi level. For a shift from a gas, the clean face's work function is added. A shift is this line less the other, so that a positive one is a higher binding energy. Its initial-state part is the change in the depth of the shell's Kohn–Sham level without a hole, and its final-state part is the rest, which is negative where the hole is better screened. Satellites, multiplets and vibrations are left out.", "method": "Plane-wave PAW DFT in VASP 6.6.1, in r²SCAN, RPBE and PBEsol, all on that one structure, with a cutoff of 450 eV, real-space projectors, Gaussian smearing of 0.15 eV, a Γ-centred 3×3 mesh, and the Coulomb kernel cut off across the vacuum. The PAW files are Rh, C, O and H. Each energy is the difference of two self-consistent total energies, with and without the hole (ΔSCF). The hole is spherical and has no spin, and the rest of the core is frozen. The runs have no spin. The electron goes to the Fermi level. Our own classical correction, for a charge and its mirror image with the calculated dipole, takes out the repulsion of the hole's periodic images. Charges are Bader's, from critic2, and count the hole's own. They're only a rough guide to a shift, since a hole makes its atom's basin swell, and the border between two atoms of one element moves easily. So a species' gain of Bader electrons overstates what the hole draws from the slab, most of all where its atom is bonded to the surface. A bond here is a distance within about 0.4 Å of the sum of two covalent radii.", "scale": "The calculation gives only differences, so each functional is made to match one measured line of each element, which no shift depends on: O 1s at 539.9 eV in H2O gas (as given by Ozaki et al., 2016); C 1s at 290.84 eV in CH4 gas (as given by Wang and Chong, 2025); Rh 3d5/2 at 307.2 eV from the Fermi level in rhodium (as given by the X-Ray Data Booklet).", "known_errors": "Our lab check was on faces of metals, clean and with atoms or small molecules. r²SCAN missed 19 measured shifts of the substrate's own top atoms by 0.07 eV on average, or 20% of their mean size (RPBE by 0.06 eV and PBEsol by 0.06 eV), and by 0.1 at most, and had the right sign in 15 of the 15 of 0.2 eV or more. It missed 34 binding energies by 0.20 eV on average, or 0.05% (RPBE by 0.26 eV and PBEsol by 0.27 eV), and by 0.7 at most. In a change of those from one species or surface to another it missed by 0.29 eV, or 23% of the changes' mean size. That met our own marks. It had no case like this one, with such a species on this sort of substrate, so these values' errors may be larger. On the molecules by which we chose the PAW files, r²SCAN's shifts differed on average from those of all-electron PySCF, whose whole core relaxes, by 0.03 eV for O (2%; 8 molecules; 0.05 eV in the final-state part alone) and 0.05 eV for C (1%; 10 molecules; 0.03 eV in the final-state part alone). No all-electron calculation has tested the frozen core of Rh. In tests on Al, Cu or Ru, a line moved by 0.02 eV on average and 0.07 at most with the holes twice as far apart, at the same coverage (6 holes, in PBEsol); by 0.01 eV on average and 0.02 at most with a finer k-mesh (6 holes, in PBEsol); by 0.04 eV on average and 0.14 at most with a cutoff of 600 eV and exact projectors (6 holes, in r²SCAN). At the top of a tall species the holes' distance moved one by 0.11 eV. No thicker slab of a metal was tested. No shift of a surface species from a free molecule was checked against measurements, and such a one also has the error of the face's vacuum level. The lines are for this coverage, and include the field of the species in the other cells. In three PBEsol tests outside metals, a quarter of the coverage moved a line by 0.14 to 0.37 eV, or 14 to 27% of the species' change to the vacuum level. A line also depends on its structure: bonds 0.02 Å shorter moved one molecule's Hf 4f by 0.22 eV.", "substrate": {"about": "Its own lines are of a hole in a supercell of 64 atoms of the bulk crystal, at the slab's calculated lattice. The scales' crystals have lattices of their own, so even a pure metal's line can differ a little from the one that sets its scale.", "binding_energy_eV": {"Rh 3d5/2": {"r²SCAN": 307.22, "RPBE": 307.22, "PBEsol": 307.22}}, "clean_face's_work_function_eV": {"r²SCAN": 5.14, "RPBE": 4.97, "PBEsol": 5.29}, "work_function_with_the_species_in_r²SCAN_eV": 4.15}, "lines": [{"line": "O 1s", "atom": "O1", "which_is": "O in EtCOOH, bonded to C, and to Rh of the surface", "atoms_like_it_with_itself": 1, "bond_lengths_ang": {"C": [1.23], "surface Rh": [2.11]}, "height_over_the_clean_face's_outermost_heavy_atom_ang": 2.2, "binding_energy_eV": {"r²SCAN": 532.18, "RPBE": 532.06, "PBEsol": 532.13}, "shifts": [{"from": "free EtCOOH's O bonded to C", "eV": {"r²SCAN": -0.74, "RPBE": -0.92, "PBEsol": -0.7}, "initial-state_part_in_r²SCAN_eV": 2.22, "final-state_part_in_r²SCAN_eV": -2.96}], "in_r²SCAN": {"bader_charge_without_and_with_the_hole_e": [-1.17, -0.73], "species'_gain_of_bader_electrons_with_the_hole": 0.55, "correction_for_the_hole's_images_already_included_eV": -0.03}}, {"line": "C 1s", "atom": "C2", "which_is": "C in EtCOOH, bonded to 2 O and C", "atoms_like_it_with_itself": 1, "bond_lengths_ang": {"O": [1.23, 1.31], "C": [1.5]}, "height_over_the_clean_face's_outermost_heavy_atom_ang": 3.1, "binding_energy_eV": {"r²SCAN": 287.62, "RPBE": 287.38, "PBEsol": 287.48}, "shifts": [{"from": "free EtCOOH's C bonded to 2 O and C", "eV": {"r²SCAN": -2.21, "RPBE": -2.33, "PBEsol": -2.1}, "initial-state_part_in_r²SCAN_eV": 1.59, "final-state_part_in_r²SCAN_eV": -3.8}], "in_r²SCAN": {"bader_charge_without_and_with_the_hole_e": [1.56, 0.36], "species'_gain_of_bader_electrons_with_the_hole": 0.88, "correction_for_the_hole's_images_already_included_eV": -0.01}}, {"line": "O 1s", "atom": "O3", "which_is": "O in EtCOOH, bonded to H and C", "atoms_like_it_with_itself": 1, "bond_lengths_ang": {"H": [1.0], "C": [1.31]}, "height_over_the_clean_face's_outermost_heavy_atom_ang": 3.0, "binding_energy_eV": {"r²SCAN": 533.16, "RPBE": 533.06, "PBEsol": 533.01}, "shifts": [{"from": "free EtCOOH's O bonded to H and C", "eV": {"r²SCAN": -1.71, "RPBE": -1.85, "PBEsol": -1.71}, "initial-state_part_in_r²SCAN_eV": 1.27, "final-state_part_in_r²SCAN_eV": -2.98}], "in_r²SCAN": {"bader_charge_without_and_with_the_hole_e": [-1.23, -0.79], "species'_gain_of_bader_electrons_with_the_hole": 0.57, "correction_for_the_hole's_images_already_included_eV": -0.05}}, {"line": "C 1s", "atom": "C4", "which_is": "C in EtCOOH, bonded to 2 H and 2 C", "atoms_like_it_with_itself": 1, "bond_lengths_ang": {"H": [1.09, 1.09], "C": [1.5, 1.52]}, "height_over_the_clean_face's_outermost_heavy_atom_ang": 4.5, "doubt": "With a hole in every cell the work function is under 2 eV, so the species probably draws too many electrons. In one such test, putting the holes twice as far apart cut those by 30%, and the line by 0.11 eV. The hole draws much of an electron from the slab, although it lies over 4 Å above the surface. That state may be weak in a spectrum, whose main line would then lie higher.", "binding_energy_eV": {"r²SCAN": 285.88, "RPBE": 285.87, "PBEsol": 285.7}, "shifts": [{"from": "free EtCOOH's C bonded to 2 H and 2 C", "eV": {"r²SCAN": -0.41, "RPBE": -0.51, "PBEsol": -0.47}, "initial-state_part_in_r²SCAN_eV": 1.15, "final-state_part_in_r²SCAN_eV": -1.56}], "in_r²SCAN": {"bader_charge_without_and_with_the_hole_e": [0.11, -1.06], "species'_gain_of_bader_electrons_with_the_hole": 0.46, "correction_for_the_hole's_images_already_included_eV": -0.28}}, {"line": "C 1s", "atom": "C5", "which_is": "C in EtCOOH, bonded to 3 H and C", "atoms_like_it_with_itself": 1, "bond_lengths_ang": {"H": [1.09, 1.09, 1.09], "C": [1.52]}, "height_over_the_clean_face's_outermost_heavy_atom_ang": 4.6, "doubt": "With a hole in every cell the work function is under 2 eV, so the species probably draws too many electrons. In one such test, putting the holes twice as far apart cut those by 30%, and the line by 0.11 eV. The hole draws much of an electron from the slab, although it lies over 4 Å above the surface. That state may be weak in a spectrum, whose main line would then lie higher.", "binding_energy_eV": {"r²SCAN": 285.59, "RPBE": 285.59, "PBEsol": 285.39}, "shifts": [{"from": "free EtCOOH's C bonded to 3 H and C", "eV": {"r²SCAN": -0.22, "RPBE": -0.32, "PBEsol": -0.26}, "initial-state_part_in_r²SCAN_eV": 0.99, "final-state_part_in_r²SCAN_eV": -1.21}], "in_r²SCAN": {"bader_charge_without_and_with_the_hole_e": [0.04, -1.12], "species'_gain_of_bader_electrons_with_the_hole": 0.41, "correction_for_the_hole's_images_already_included_eV": -0.27}}, {"line": "Rh 3d5/2", "atom": "Rh6", "which_is": "surface Rh bonded to 9 Rh, and to O of the species", "atoms_like_it_with_itself": 1, "bond_lengths_ang": {"Rh": "2.70 to 2.71", "species O": [2.11]}, "height_over_the_clean_face's_outermost_heavy_atom_ang": 0.1, "binding_energy_eV": {"r²SCAN": 307.11, "RPBE": 307.07, "PBEsol": 307.09}, "shifts": [{"from": "the substrate's own line", "eV": {"r²SCAN": -0.11, "RPBE": -0.15, "PBEsol": -0.13}, "initial-state_part_in_r²SCAN_eV": -0.19, "final-state_part_in_r²SCAN_eV": 0.08}], "in_r²SCAN": {"bader_charge_without_and_with_the_hole_e": [0.14, 0.01], "correction_for_the_hole's_images_already_included_eV": 0.0}}], "agreement_of_the_functionals": {"shifts_whose_sign_they_agree_on": 6, "shifts_whose_sign_they_disagree_on": 0, "their_mean_span": "0.14 eV, or 15% of the shifts' mean size"}, "clean_face's_top_atoms'_binding_energies_in_r²SCAN_eV": ["Rh bonded to 9 Rh, 0.0 Å deep: 306.79", "Rh bonded to 12 Rh, 2.2 Å deep: 307.41"], "structure": {"about": "In Å, with z along the outward normal. The atoms with lines are numbered, and the rest of the species and the slab's nearest atoms follow.", "cell_ang": [[10.714, 0.0, 0.0], [-5.357, 9.279, 0.0], [0.0, 0.0, 23.0]], "atoms": ["O1 0.00 0.00 0.00", "C2 -0.01 -0.80 0.94", "O3 0.03 -2.10 0.82", "C4 -0.09 -0.31 2.36", "C5 -0.17 1.21 2.46", "Rh6 0.05 -0.33 -2.08", "H -0.22 1.51 3.51", "H 0.70 1.68 2.01", "H -1.05 1.59 1.95", "H 0.79 -0.71 2.88", "H -0.95 -0.80 2.82", "H 0.07 -2.34 -0.16", "Rh 1.41 -2.67 -2.18", "Rh -1.30 -2.66 -2.19", "Rh 0.06 -1.87 -4.31", "Rh 2.75 -0.33 -2.18", "Rh 1.40 2.00 -2.19", "Rh -2.65 -0.33 -2.18", "Rh -1.30 2.01 -2.19", "Rh 1.39 0.44 -4.32", "Rh -1.28 0.44 -4.32", "Rh 0.05 -4.97 -2.18"]}, "run_times": ["the ground state of a slab in VASP, in PBEsol and then RPBE and then r²SCAN (75 atoms): 1,667 s on 16 vCPUs (Intel Xeon).", "a core hole of a slab in VASP, in PBEsol and then RPBE and then r²SCAN, 6 runs (75 atoms): 1,985 to 2,987 s each on 16 vCPUs (AMD EPYC)."]}